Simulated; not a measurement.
{"formula": "FeAu2", "space_group": "I4/mmm", "property": "magnetic ground state among collinear orders", "method": {"name": "r²SCAN", "program": "dft", "known_error": "On metals of V to Ni other than oxides and halides in our tests, it told rightly whether a magnet has a net moment or is an antiferromagnet in 82 of 96, made strong magnets' net moments 14% too large on average, and gave moments to 13 of 22 that have no magnetic order. Its competing phases and elements may have used any of our builds. Put on one zero, their energies agreed within 0.13 meV per atom in nine of ten, but about one magnetic run in fifty ended in another state."}, "notes": ["The moments are spins alone, and a site's is that within a sphere whose radius is about 0.4 of its atom's shortest bond.", "The values with spin–orbit coupling rest on a further run, with no atom moved and the spins started along c. All the others leave it out.", "r²SCAN puts the magnetic metals Cr, Fe and Co too low in energy beside many of their compounds, so one that has been made can seem unstable, most of all where that element is among its competing phases.", "Plain r²SCAN's moments in the antiferromagnetic metals that we tested were about right where the measured ones are large, but 1 to 2 μB too high where those are about 2 μB or less. Plain r²SCAN also gives moments, small or large, to many metals that have no magnetic order."], "caution": "Some of these results are doubtful; see the notes after them.", "values": {"magnetic_order": "antiferromagnetic", "kind_of_order_is_decided_in_this_method": true, "net_moment_μB_per_formula_unit": 0.0, "site_moments_μB": {"Fe": [3.27, -3.27], "Au": [0.04, -0.04]}, "with_spin_orbit": {"sizes_of_spin_moments_μB": {"Fe": 3.28}}, "without_it_on_the_same_k_points": {"sizes_of_spin_moments_μB": {"Fe": 3.28}}, "list_of_orders": [{"order": "the ground state's order (spins opposed in none of the Fe–Fe pairs at 2.84 Å and all at 6.29 Å)", "energy_meV_per_magnetic_atom": -3.9}, {"order": "spins opposed in none of the Fe–Fe pairs at 2.84 Å and half at 6.29 Å", "energy_meV_per_magnetic_atom": -2.2}, {"order": "parallel spins", "energy_meV_per_magnetic_atom": 0}, {"order": "spins opposed in 1/4 of the Fe–Fe pairs at 2.84 Å and 3/4 at 6.29 Å", "energy_meV_per_magnetic_atom": 85}, {"order": "spins opposed in all of the Fe–Fe pairs at 2.84 Å and half at 6.29 Å", "energy_meV_per_magnetic_atom": 287}]}, "structure": {"cell": {"a": 2.839, "c": 11.892}, "sites": [["Fe", "2a", 0, 0, 0], ["Au", "4e", 0, 0, 0.3443]], "relaxed_in": "r²SCAN", "starting_structure": "a calculated one from the Alexandria database"}, "ground_state": {"method": "r²SCAN", "program": "dft", "energy_above_hull_meV_per_atom": 51}, "notes_on_the_results": {"notes": ["By their coarse meshes of k-points, the list's energies can be several meV off.", "Spins are parallel out to 5.68 Å, and opposed in all of the Fe–Fe pairs at 6.28 Å and in none at 6.35 Å. The spins form alternating (001) layers, 5.9 Å apart.", "This is the lowest state found from eight collinear starts. The list's distances and energies, per Fe, are from rougher runs with fewer k-points, on the structure relaxed from parallel spins. With the two compared states relaxed and with the full k-points, this state lies 11.0 meV per Fe below parallel spins. The list leaves out further states, from +136 up."]}}